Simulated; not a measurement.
{"formula": "AgGaGeS4", "space_group": "I-4", "property": "point defect", "of": {"defect": "interstitial H"}, "method": {"name": "r²SCAN supercell at one k-point, searched from several starting structures in PBEsol, corrected for its size, and set against HSE06's band edges", "program": "VASP 6.6.1, with our DFT code for the band edges and the permittivity, and pydefect 0.10.1 for the correction"}, "notes": ["Charges from +1 to −1 were calculated, in a supercell of 56 atoms whose images lie 11.5 Å apart. There, at one mean-value k-point, away from Γ, VASP relaxed eleven defect structures with PBEsol, and then, with r²SCAN, the best at each charge that the defect held. A relaxation stops, often at its first step in the second functional, once it is predicted to gain under 4 meV more in the first or 8 meV in the second, and that gain is counted. One that runs out of steps may have up to 50 meV left. The size correction (after Kumagai and Oba) uses a static permittivity of 8.4 to 8.8 by axis.", "Only its likeliest places were calculated, so a lower one may have been missed. Only the nearest neighbours are listed, so longer bonds may be left out. HSE06 often makes so wide a gap too narrow, by a few tenths of an eV or, in the widest, by over 2 eV, so levels may lie further from one edge or both than is given, and one just inside the true gap may be missed. The edges' error also passes into the formation energies of charged states, and of those with a shallow or localised carrier.", "The remaining notes are on the crystal's structure and ground state.", "r²SCAN puts Cu's and Ag's filled d levels too high, so such a compound's gap is typically 0.6 to 1.1 eV too narrow, and can close."], "caution": "The crystal's structure or ground state is in some doubt; see the notes after the results.", "values": {"host_band_gap_eV": 3.07, "stable_charges": [1, -1], "transition_levels": [{"charges": "+1/-1", "above_valence_band_eV": 1.89, "below_conduction_band_eV": 1.18}], "formation_energy_with_fermi_level_at_valence_band_top_eV": {"+1": -0.16, "0": 1.97, "-1": 3.63}, "formation_energy_with_fermi_level_in_mid_gap_eV": 1.38, "growth_for_these_energies": {"favours_the_defect": "most", "chemical_potentials_from_elements_at_0_K_eV": {"H": -0.71}, "in_equilibrium_with": ["H₂ gas at 1000 K and 1 bar"]}, "capture_of_a_carrier": {"charge_before": -1, "captures": "hole", "zero_phonon_line_eV": 1.66, "relaxation_energy_eV": 0.54, "mean_phonon_energy_meV": 36, "huang_rhys_factor": 15.0, "classical_barrier_to_nonradiative_capture_eV": 0.59, "emission_peak_if_radiative_eV": 1.12, "emission_width_at_300_K_eV": 0.42}}, "structure": {"cell": {"a": 5.737, "c": 9.675}, "sites": [["Ag", "2a", 0, 0, 0], ["Ga", "2b", 0, 0, 0.5], ["Ge", "2c", 0, 0.5, 0.25], ["S", "8g", 0.2187, 0.2435, 0.3646]], "relaxed_in": "r²SCAN", "starting_structure": "a calculated one from the Alexandria database"}, "ground_state": {"method": "r²SCAN", "program": "our DFT code", "energy_above_hull_meV_per_atom": 0, "magnetic_order": "none"}, "notes_on_the_results": {"notes": ["Aligned by the mean electrostatic potential, HSE06's valence-band top lies 0.52 eV below r²SCAN's, and its conduction-band bottom 0.22 eV above r²SCAN's, whose gap is 2.33 eV with the supercell's settings. Unless it is said below, a deep level stays put while those edges move, so its depth changes by that edge's shift.", "The level (+1/−1) takes more than one electron at once (negative U), and there the charge 0 lies 0.23 eV higher.", "At a charge of +1, it has 1 S at 1.33 Å. At a charge of −1, it has 1 S at 1.35 Å.", "At a charge of −1 the defect can capture a hole from the valence-band top, which frees 1.66 eV. The atoms then move, by 4.3 amu^½ Å in mass-weighted distance, and give 0.54 eV to phonons, so the emission peaks at 1.12 eV. Of that relaxation, 0.06 eV is the correction for the cell's size, mostly for the ions' polarisation beyond it. The motion and its forces are only those within the cell. By the forces that set off that motion, the phonons' mean energy is 36 meV, and so the Huang–Rhys factor is 15. That makes the band 0.33 eV wide at half its height in the cold, and 0.42 eV at 300 K. The two states' parabolas cross 0.59 eV up, which is the classical barrier to capture without light. Any error in HSE06's gap passes into these energies. This capture is at the level (0/−1), 1.66 eV above the valence-band top and 1.41 eV below the conduction-band bottom. That isn't among the levels above, since the state at a charge of 0 misses being stable by 0.23 eV where it comes nearest. In that state, with one unpaired electron and 54% of the atoms' spin on one Ge and one S, it has 1 S at 1.34 Å. Stiff modes rule the phonons' mean energy, so the Huang–Rhys factor is a lower bound. In our tests in GaN, this method's emission peaks were 0.15 to 0.9 eV too low.", "H is bonded at −1 as it is at +1, so it isn't a hydride there, and the two electrons are on the host.", "H₂ is taken as no richer than at 1000 K and 1 bar, and all else is at 0 K. Steam and hydrogen's other gaseous compounds are counted only as solids at 0 K, so in a crystal that hydrogen reduces easily the true formation energy is higher. With the Fermi level less than 0.16 eV above the valence-band top its energy is below zero, so it would form until it had pushed the Fermi level back.", "The remaining notes are on the crystal's structure and ground state.", "Learned potentials relaxed some other structures of this formula and put them higher, and DFT didn't calculate them, so one may still be lower."], "on_the_method": {"known_error": "This sort of defect wasn't checked systematically, but donors' levels deeper than 0.1 eV were 0.4 eV from measured ones on average, and anion vacancies' 0.6 eV; formation energies were 0.5 eV off for Schottky and Frenkel pairs, nearly all in halides, and a like calculation of neutral oxygen vacancies was 0.8 eV off."}}, "run_times": {"this_property": ["Our DFT code, r²SCAN single point (7 atoms, 4×4×4 k-mesh): 5 s on 4 vCPUs (AMD EPYC).", "Our DFT code, HSE06 single point with band energies (7 atoms, 4×4×4 k-mesh, bands at 3 k-points): 47 s on 16 vCPUs (AMD EPYC).", "Our DFT code, r²SCAN single point with band energies (7 atoms, 5×5×5 k-mesh, bands at 4 k-points): 8 s on 4 vCPUs (AMD EPYC).", "Our DFT code, r²SCAN DFPT Γ-point phonons, permittivity and Born charges with their ground state (7 atoms, 5×5×5 k-mesh, further k-points of its own for the field's response): 24 s on 16 vCPUs (AMD EPYC).", "pydefect, finite-size charge corrections, 12 runs: 2 to 4 s each on 4 vCPUs, summing to 35 s.", "Its runs, timed or not, include those on the perfect crystal, and any on an element, but not those behind its hull of competing phases."]}}